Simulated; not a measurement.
{"formula": "LaYCo17", "space_group": "R3m", "property": "relaxed structure and formation energy", "method": {"name": "r²SCAN", "program": "dft", "known_error": "On magnetic metals in our tests, it missed measured formation enthalpies by 0.08 eV per atom and volumes by 2% on average. Its competing phases and elements may have used any of our builds. Put on one zero, their energies agreed within 0.13 meV per atom in nine of ten, but about one magnetic run in fifty ended in another state."}, "notes": ["A learned potential took the relaxation's first steps, and DFT finished it. No distortion of lower symmetry was looked for, except any that an order of spins or orbitals brings, so the crystal may be unstable against one.", "The hull is built from a list of measured and predicted phases of these elements, in the same method. Most of those were relaxed by a learned potential and then loosely by DFT, which in a few left the potential's cell as it was.", "In our tests the cohesive energies of 22 transition metals missed by 0.4 eV per atom on average, and a compound carries its elements' errors in proportion.", "The states at the Fermi level are averaged over about 0.1 eV.", "A label such as Co1 counts that element's sites, in the structure's order.", "The formation energy is relative to double hcp La, hcp Y (ferromagnetic in r²SCAN, unlike the real metal; the moments lower that metal by about 40 meV per Y atom) and ferromagnetic fcc Co (lower in r²SCAN than its usual form).", "Our list of phases has no other structure of this formula, so none was compared.", "r²SCAN puts the magnetic metals Cr, Fe and Co too low in energy beside many of their compounds, so one that has been made can seem unstable, most of all where that element is among its competing phases. In our tests, the formation energies of CoSb, Co₂P, Zr₂Co, HfCo₂, FeGe, FeSi and Cr₃Si lay about 0.1 to 0.2 eV per atom above measured ones, but those of Pt's alloys with Cr or Fe (CrPt₃, FePt, FePt₃ and Fe₃Pt) lay about as far below.", "r²SCAN can give a metal moments that are too large, or that the real one lacks, and can choose the wrong order."], "structure": {"cell": {"a": 8.332, "c": 12.175}, "sites": [["La", "3a", 0, 0, -0.0001], ["Y", "3a", 0, 0, 0.3125], ["Co", "3a", 0, 0, 0.5592], ["Co", "3a", 0, 0, 0.7476], ["Co", "9b", 0.1644, 0.8356, 0.8328], ["Co", "9b", 0.1657, 0.8343, 0.486], ["Co", "9b", 0.1693, 0.8307, 0.1473], ["Co", "18c", 0.0478, 0.3805, 0.3209]], "relaxed_in": "r²SCAN", "before_relaxation": {"source": "a guess, made by putting other elements into another crystal's structure, and relaxing or resizing it with learned potentials", "space_group": "R3m", "cell": {"a": 8.339, "c": 12.192}, "sites": [["La", "3a", 0, 0, 0], ["Y", "3a", 0, 0, 0.3131], ["Co", "3a", 0, 0, 0.5593], ["Co", "3a", 0, 0, 0.747], ["Co", "9b", 0.1644, 0.8356, 0.8327], ["Co", "9b", 0.1653, 0.8347, 0.4863], ["Co", "9b", 0.1693, 0.8307, 0.147], ["Co", "18c", 0.0489, 0.3813, 0.3212]]}}, "values": {"formation_energy_eV_per_atom": -0.026, "energy_above_hull_meV_per_atom": 20, "cohesive_energy_eV_per_atom": 4.68, "band_gap_eV": 0.0, "states_at_fermi_level_per_eV_per_atom": 0.91, "unenhanced_sommerfeld_coefficient_mJ_per_K2_per_mol_of_atoms": 2.14, "density_g_per_cm3": 8.37, "volume_Å3_per_atom": 12.84, "magnetic_order": "ferromagnetic", "kind_of_order_is_decided_in_this_method": true, "net_moment_μB_per_formula_unit": 28.59, "dimensions_of_bonding": 3, "is_polar": true, "nearest_neighbours_Å": {"Co–Co": 2.29, "Y–Co": 2.99, "La–Co": 3.0}, "neighbours": {"La": "19 Co at 3.00 to 3.27 Å and 1 Y at 3.81 Å", "Y": "19 Co at 2.99 to 3.19 Å and 1 La at 3.81 Å", "Co1": "13 Co (1 at 2.29, 6 at 2.55 and 6 at 2.65 Å) and 1 Y at 3.00 Å", "Co2": "13 Co (1 at 2.29 and 12 at 2.57 to 2.64 Å) and 1 La at 3.07 Å", "Co3": "9 Co at 2.40 to 2.60 Å, 1 Y at 3.02 Å and 2 La at 3.13 and 3.17 Å [distorted icosahedron]", "Co4": "10 Co at 2.36 to 2.57 Å, 1 Y at 3.19 Å and 1 La at 3.27 Å [icosahedron]", "Co5": "9 Co at 2.38 to 2.64 Å, 1 La at 3.03 Å and 2 Y at 3.13 and 3.17 Å [distorted icosahedron]", "Co6": "10 Co at 2.36 to 2.65 Å, 1 Y at 2.99 Å and 1 La at 3.00 Å [distorted icosahedron]"}, "lowest_mixture_of_other_formulas": [{"formula": "YCo11", "space_group": "I4_1/amd", "share_of_atoms": 0.632, "formation_energy_eV_per_atom": -0.06, "structure_is_from": "our own calculations"}, {"formula": "LaCo13", "space_group": "Fm-3c", "share_of_atoms": 0.221, "formation_energy_eV_per_atom": -0.012, "structure_is_from": "the Materials Project"}, {"formula": "LaCo3", "space_group": "R-3m", "share_of_atoms": 0.147, "formation_energy_eV_per_atom": -0.036, "structure_is_from": "Alexandria"}], "energy_above_that_mixture_meV_per_atom": 20}, "notes_on_the_results": {"notes": ["The relaxed crystal is itself among the listed phases, one built by analogy with a form of CeYCo₁₇."]}, "run_times": {"relaxation_and_ground_state": ["The learned potential PET-OMat, first guess at the structure, which DFT may not use (19 atoms): 9 s on 4 vCPUs (Intel Xeon).", "r²SCAN single point, 2 runs (19 atoms): 33 s (50 k-points, spin-polarised) and 39 s (175 k-points, light settings) on 4 vCPUs.", "r²SCAN single point, 51 runs (spin-polarised): from 18 s (19 atoms, 175 k-points, light settings) to 2.8 min (38 atoms, 98 k-points, light settings) on 16 vCPUs, summing to 42 min.", "r²SCAN relaxation, 4 runs (19 atoms, 175 k-points, spin-polarised): from 45 s (2 steps) to 67 s (7 steps) on 16 vCPUs, summing to 3.5 min.", "r²SCAN single point with band energies (19 atoms, 400 k-points, bands at 110 k-points, spin-polarised): 1.8 min on 16 vCPUs (Intel Xeon).", "Together these used 13 vCPU-hours."]}}